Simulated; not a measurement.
{"formula": "BaAlSi5O2N7", "space_group": "P1", "property": "band gap under pressure", "method": {"name": "r²SCAN, from cells of slightly less and more volume with the shape and atoms relaxed, at 0 K", "program": "dft", "known_error": "In our tests of r²SCAN on nine mostly stiff crystals without moments, the gap's dE/d ln V was on average 1.0 eV from the measured one and its dE/dP 7 meV per GPa, though a soft crystal's error per GPa can be many times that."}, "notes": ["The remaining notes are on the crystal's structure and ground state.", "The gap in r²SCAN is typically 20 to 30% too narrow, by our tests."], "caution": "Some of these results are doubtful; see the notes after them.", "structure": {"cell": {"a": 4.897, "b": 6.78, "c": 6.821, "alpha": 74.51, "beta": 69.67, "gamma": 69.05}, "sites": [["Ba", "1a", 0, 0, 0], ["Al", "1a", 0.6222, 0.5063, 0.1564], ["Si", "1a", 0.1222, 0.3089, 0.3432], ["Si", "1a", 0.2879, 0.8325, 0.4861], ["Si", "1a", 0.3041, 0.4394, 0.8636], ["Si", "1a", 0.6166, 0.1175, 0.5443], ["Si", "1a", 0.792, 0.632, 0.6676], ["O", "1a", 0.4166, 0.7503, 0.2563], ["O", "1a", 0.8739, 0.4753, 0.4996], ["N", "1a", 0.0155, 0.0753, 0.4591], ["N", "1a", 0.0393, 0.4202, 0.1075], ["N", "1a", 0.115, 0.6594, 0.6928], ["N", "1a", 0.4388, 0.1998, 0.7807], ["N", "1a", 0.4883, 0.2759, 0.3293], ["N", "1a", 0.5721, 0.5298, 0.8965], ["N", "1a", 0.5716, 0.8688, 0.5577]], "relaxed_in": "r²SCAN", "starting_structure": "a calculated one from the Materials Project"}, "values": {"gap_slope_with_pressure_meV_per_GPa": 44.7, "gap_slope_with_log_volume_eV": -7.2, "least_direct_gap_slope_with_log_volume_eV": null, "hydrostatic_bulk_modulus_GPa": 161}, "ground_state": {"method": "r²SCAN", "program": "dft", "energy_above_hull_meV_per_atom": 0, "band_gap_eV": 4.48, "magnetic_order": "none"}, "notes_on_the_results": {"notes": ["With 2% less and more volume (steps of 0.02 in ln V), and the shape and atoms relaxed, the pressure changes by +3.30 and −3.14 GPa, which is a bulk modulus of 161 GPa. Each 1% of volume changes a by 0.35%, b by 0.33% and c by 0.33%, and the angles too.", "The r²SCAN gap changes by +144 meV when squeezed and by −144 meV when stretched, so dE/d ln V is −7.20 eV and dE/dP is 44.7 meV per GPa.", "The least direct gap changes by +40 meV when squeezed and by −29 meV when stretched. Those make no single slope. The squeezed side alone gives a dE/d ln V of −1.99 eV and the stretched side −1.46, and neither counts as a result."]}, "run_times": {"this_property": ["r²SCAN relaxation in a fixed cell, 9 runs (16 atoms, 240 k-points): from 25 s (3 steps) to 51 s (4 steps) on 16 vCPUs, summing to 5.5 min.", "r²SCAN single point with band energies, 3 runs (16 atoms, 60 k-points, bands at 103 k-points): 11 to 16 s each on 16 vCPUs, summing to 39 s.", "Together these used 99 vCPU-minutes."]}}